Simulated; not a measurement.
{"formula": "C6H13ClN2", "space_group": "Cmc2_1", "property": "electric field gradients and quadrupole couplings", "method": {"name": "r²SCAN+rVV10", "program": "dft", "known_error": "In our tests on 74 crystals, 83 quadrupole couplings of various elements lay typically 10% from the measured ones, and within 25% four times in five, though small ones can be far off."}, "notes": ["The gradients are for atoms at rest. Vzz is the tensor's principal value of largest size. A coupling is the size of eQVzz/h, for the isotope's tabulated quadrupole moment Q (Stone, IAEA, INDC(NDS)-0833, 2021). A site's number counts its element's sites in the structure's order.", "Our tests had no ²H, and no ¹⁴N in a molecule. Where water or a CH₃, NH₃ or NH₄ group turns, a measured coupling is an average, and can be far smaller.", "The remaining notes are on the crystal's structure and ground state.", "In a crystal of molecules, the gap in r²SCAN+rVV10 was typically 35 to 45% narrower than by G₀W₀ in our tests."], "caution": "Some of these results are doubtful; see the notes after them.", "structure": {"cell": {"a": 7.064, "b": 10.1, "c": 9.806}, "sites": [["C", "4a", 0, 0.0377, 0], ["C", "4a", 0, 0.1675, 0.0832], ["C", "8b", 0.1682, 0.1409, 0.8168], ["C", "8b", 0.174, 0.2724, 0.897], ["H", "4a", 0, 0.3716, 0.0341], ["H", "8b", 0.1265, 0.0189, 0.5252], ["H", "8b", 0.1267, 0.1765, 0.1456], ["H", "8b", 0.172, 0.3591, 0.8307], ["H", "8b", 0.1627, 0.1607, 0.7075], ["H", "8b", 0.205, 0.2242, 0.4659], ["H", "8b", 0.2053, 0.4172, 0.3387], ["N", "4a", 0, 0.0634, 0.8527], ["N", "4a", 0, 0.2793, 0.9837], ["Cl", "4a", 0, 0.4392, 0.5964]], "relaxed_in": "r²SCAN+rVV10", "starting_structure": "a measured one from the Crystallography Open Database"}, "values": {"sites": {"C1": {"Vzz_1e21_V_per_m2": 2.23, "asymmetry": 0.85}, "C2": {"Vzz_1e21_V_per_m2": 3.68, "asymmetry": 0.24}, "C3": {"Vzz_1e21_V_per_m2": 2.13, "asymmetry": 0.85}, "C4": {"Vzz_1e21_V_per_m2": 3.75, "asymmetry": 0.25}, "H1": {"Vzz_1e21_V_per_m2": 2.05, "asymmetry": 0.01, "isotope": "2H", "quadrupole_coupling_size_MHz": 0.142, "highest_NQR_line_MHz": 0.107}, "H2": {"Vzz_1e21_V_per_m2": 2.73, "asymmetry": 0.05, "isotope": "2H", "quadrupole_coupling_size_MHz": 0.189, "highest_NQR_line_MHz": 0.144}, "H3": {"Vzz_1e21_V_per_m2": 2.73, "asymmetry": 0.07, "isotope": "2H", "quadrupole_coupling_size_MHz": 0.189, "highest_NQR_line_MHz": 0.145}, "H4": {"Vzz_1e21_V_per_m2": 2.62, "asymmetry": 0.08, "isotope": "2H", "quadrupole_coupling_size_MHz": 0.181, "highest_NQR_line_MHz": 0.14}, "H5": {"Vzz_1e21_V_per_m2": 2.74, "asymmetry": 0.06, "isotope": "2H", "quadrupole_coupling_size_MHz": 0.189, "highest_NQR_line_MHz": 0.145}, "H6": {"Vzz_1e21_V_per_m2": 2.68, "asymmetry": 0.08, "isotope": "2H", "quadrupole_coupling_size_MHz": 0.185, "highest_NQR_line_MHz": 0.142}, "H7": {"Vzz_1e21_V_per_m2": 2.68, "asymmetry": 0.07, "isotope": "2H", "quadrupole_coupling_size_MHz": 0.185, "highest_NQR_line_MHz": 0.142}, "N1": {"Vzz_1e21_V_per_m2": -10.7, "asymmetry": 0.0, "isotope": "14N", "quadrupole_coupling_size_MHz": 5.26, "highest_NQR_line_MHz": 3.95}, "N2": {"Vzz_1e21_V_per_m2": -2.56, "asymmetry": 0.06, "isotope": "14N", "quadrupole_coupling_size_MHz": 1.26, "highest_NQR_line_MHz": 0.968}, "Cl": {"Vzz_1e21_V_per_m2": 3.54, "asymmetry": 0.01, "Vzz_axis": "towards a neighbouring H", "isotope": "35Cl", "quadrupole_coupling_size_MHz": 7.0, "highest_NQR_line_MHz": 3.5}}}, "ground_state": {"method": "r²SCAN+rVV10", "program": "dft", "energy_above_hull_meV_per_atom": 156, "magnetic_order": "none"}, "notes_on_the_results": {"notes": ["Among the atoms of Cl, Vzz lies along 2 different directions.", "By Löwdin's projections, Cl's p orbital along the axis of Vzz holds 1.85 electrons, and the two across it 1.94 each on average. These counts move charge from anions to cations, so they compare only between sites with like neighbours, and to about 0.03 electron. In our tests an imbalance of under 0.2 electron followed the gradient poorly.", "Where the asymmetry is near 1, Vzz's sign and axis say little.", "The remaining notes are on the crystal's structure and ground state.", "Its volume ends 8% smaller than in the measured structure from which it began. The calculation leaves out thermal and zero-point expansion."]}, "run_times": {"this_property": ["r²SCAN+rVV10 single point with electric field gradients (44 atoms, 108 k-points): 8 s on 16 vCPUs (AMD EPYC).", "r²SCAN+rVV10 single point (44 atoms, 108 k-points): 15 s on 16 vCPUs (AMD EPYC).", "Together these used 6.1 vCPU-minutes."]}}